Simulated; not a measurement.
{"formula": "Ca3Mn2O7", "space_group": "Cmc2_1", "property": "Raman spectrum", "method": {"name": "harmonic modes at Γ, from force constants by displacements in r²SCAN+U, and Born charges and Raman tensors by perturbation theory in PBEsol, with Placzek's formula for a powder's areas at 532 nm and 300 K, off resonance", "program": "The DFT code, with our own scripts for the modes, their symmetries and their areas", "known_error": "In our tests on 11 magnets with a gap, ten of them with a U, half of 62 measured Raman lines were met within 1.2%, and nine in ten within 3.8%."}, "notes": ["Strongest means of largest area. Widths aren't calculated, and a narrow line may stand taller.", "At third order the DFT code takes a magnet only in a GGA without a U, whose gap is usually far too narrow, and the response may then be several times too large.", "Only a few kinds of bond are examined in naming a mode's motion, so it may also stretch others.", "Polar modes are given at their transverse frequencies, with only the Raman area that is scattered within about 15 cm⁻¹ of those. Their longitudinal and oblique waves scatter at other frequencies, and are left out of the lines, the total and the shares.", "Scattering by magnons is left out.", "The remaining notes are on the crystal's structure and ground state.", "In our tests on oxides, the gap in r²SCAN with a U missed measured ones by 0.5 eV on average, and was about as often too wide as too narrow.", "r²SCAN+U can choose the wrong magnetic order, or give one to a crystal that really has none."], "caution": "Some of these results are doubtful; see the notes after them.", "values": {"lines_allowed_by_symmetry": 69, "strongest_line_cm-1": null, "strongest_line_percent_of_area": null, "strongest_line_efficiency_1e-9_per_cm_per_sr": null, "total_efficiency_1e-9_per_cm_per_sr": null, "lines": [{"frequency_cm-1": 123, "symmetry": "A1", "area_percent_of_strongest": null, "kinetic_energy_and_motion": "Ca 68%, O 31%"}, {"frequency_cm-1": 130, "symmetry": "B1", "area_percent_of_strongest": null, "kinetic_energy_and_motion": "Ca 46%, Mn 27%, O 27%"}, {"frequency_cm-1": 131, "symmetry": "A2", "area_percent_of_strongest": null, "kinetic_energy_and_motion": "Mn 35%, Ca 34%, O 31%"}, {"frequency_cm-1": 134, "symmetry": "B2", "area_percent_of_strongest": null, "kinetic_energy_and_motion": "O 64%, Ca 35%"}, {"frequency_cm-1": 153, "symmetry": "A1", "area_percent_of_strongest": null, "kinetic_energy_and_motion": "O 64%, Ca 33%"}, {"frequency_cm-1": 163, "symmetry": "A2", "area_percent_of_strongest": null, "kinetic_energy_and_motion": "Ca 90%"}, {"frequency_cm-1": 164, "symmetry": "B2", "area_percent_of_strongest": null, "kinetic_energy_and_motion": "Ca 83%, O 16%"}, {"frequency_cm-1": 167, "symmetry": "B1", "area_percent_of_strongest": null, "kinetic_energy_and_motion": "O 79%"}, {"frequency_cm-1": 168, "symmetry": "A1", "area_percent_of_strongest": null, "kinetic_energy_and_motion": "Ca 62%, O 30%"}, {"frequency_cm-1": 179, "symmetry": "A2", "area_percent_of_strongest": null, "kinetic_energy_and_motion": "Ca 56%, O 44%"}, {"frequency_cm-1": 179, "symmetry": "B2", "area_percent_of_strongest": null, "kinetic_energy_and_motion": "Ca 76%, O 16%"}, {"frequency_cm-1": 189, "symmetry": "B1", "area_percent_of_strongest": null, "kinetic_energy_and_motion": "Ca 44%, O 42%"}, {"frequency_cm-1": 204, "symmetry": "A2", "area_percent_of_strongest": null, "kinetic_energy_and_motion": "Ca 47%, O 45%"}, {"frequency_cm-1": 212, "symmetry": "A1", "area_percent_of_strongest": null, "kinetic_energy_and_motion": "Ca 69%, O 23%"}, {"frequency_cm-1": 222, "symmetry": "A1", "area_percent_of_strongest": null, "kinetic_energy_and_motion": "Ca 64%, O 25%"}, {"frequency_cm-1": 224, "symmetry": "B1", "area_percent_of_strongest": null, "kinetic_energy_and_motion": "Ca 78%, O 19%"}, {"frequency_cm-1": 224, "symmetry": "B2", "area_percent_of_strongest": null, "kinetic_energy_and_motion": "Ca 72%, O 17%"}, {"frequency_cm-1": 234, "symmetry": "A1", "area_percent_of_strongest": null, "kinetic_energy_and_motion": "Mn 44%, O 37%, Ca 19%"}, {"frequency_cm-1": 234, "symmetry": "A2", "area_percent_of_strongest": null, "kinetic_energy_and_motion": "Ca 64%, Mn 24%"}, {"frequency_cm-1": 234, "symmetry": "B2", "area_percent_of_strongest": null, "kinetic_energy_and_motion": "Ca 88%"}, {"frequency_cm-1": 240, "symmetry": "B1", "area_percent_of_strongest": null, "kinetic_energy_and_motion": "Ca 62%, O 20%, Mn 18%"}, {"frequency_cm-1": 247, "symmetry": "A1", "area_percent_of_strongest": null, "kinetic_energy_and_motion": "Ca 49%, O 46%"}, {"frequency_cm-1": 249, "symmetry": "A2", "area_percent_of_strongest": null, "kinetic_energy_and_motion": "Ca 66%, O 22%"}, {"frequency_cm-1": 257, "symmetry": "B2", "area_percent_of_strongest": null, "kinetic_energy_and_motion": "Ca 65%, O 22%"}, {"frequency_cm-1": 276, "symmetry": "B1", "area_percent_of_strongest": null, "kinetic_energy_and_motion": "O 47%, Ca 44%"}, {"frequency_cm-1": 285, "symmetry": "A1", "area_percent_of_strongest": null, "kinetic_energy_and_motion": "O 87%"}, {"frequency_cm-1": 291, "symmetry": "B2", "area_percent_of_strongest": null, "kinetic_energy_and_motion": "O 82%"}, {"frequency_cm-1": 293, "symmetry": "A2", "area_percent_of_strongest": null, "kinetic_energy_and_motion": "Mn 50%, O 31%, Ca 20%"}, {"frequency_cm-1": 302, "symmetry": "A1", "area_percent_of_strongest": null, "kinetic_energy_and_motion": "O 78%, Mn 18%"}, {"frequency_cm-1": 305, "symmetry": "B1", "area_percent_of_strongest": null, "kinetic_energy_and_motion": "O 76%, Ca 23%"}, {"frequency_cm-1": 307, "symmetry": "A2", "area_percent_of_strongest": null, "kinetic_energy_and_motion": "O 62%, Mn 36%"}, {"frequency_cm-1": 308, "symmetry": "A1", "area_percent_of_strongest": null, "kinetic_energy_and_motion": "Ca 50%, O 43%"}, {"frequency_cm-1": 309, "symmetry": "B2", "area_percent_of_strongest": null, "kinetic_energy_and_motion": "O 80%"}, {"frequency_cm-1": 311, "symmetry": "B1", "area_percent_of_strongest": null, "kinetic_energy_and_motion": "O 51%, Mn 25%, Ca 24%"}, {"frequency_cm-1": 326, "symmetry": "B2", "area_percent_of_strongest": null, "kinetic_energy_and_motion": "O 71%, Mn 25%"}, {"frequency_cm-1": 339, "symmetry": "A2", "area_percent_of_strongest": null, "kinetic_energy_and_motion": "O 82%, Mn 18%"}, {"frequency_cm-1": 341, "symmetry": "A1", "area_percent_of_strongest": null, "kinetic_energy_and_motion": "O 64%, Mn 25%"}, {"frequency_cm-1": 349, "symmetry": "B2", "area_percent_of_strongest": null, "kinetic_energy_and_motion": "O 66%, Mn 28%"}, {"frequency_cm-1": 352, "symmetry": "B1", "area_percent_of_strongest": null, "kinetic_energy_and_motion": "O 49%, Mn 46%"}, {"frequency_cm-1": 356, "symmetry": "A1", "area_percent_of_strongest": null, "kinetic_energy_and_motion": "O 55%, Mn 30%, Ca 15%"}, {"frequency_cm-1": 365, "symmetry": "B2", "area_percent_of_strongest": null, "kinetic_energy_and_motion": "Mn 56%, O 38%"}, {"frequency_cm-1": 381, "symmetry": "A2", "area_percent_of_strongest": null, "kinetic_energy_and_motion": "O 76%, Mn 17%"}, {"frequency_cm-1": 396, "symmetry": "A2", "area_percent_of_strongest": null, "kinetic_energy_and_motion": "O 83%"}, {"frequency_cm-1": 396, "symmetry": "B1", "area_percent_of_strongest": null, "kinetic_energy_and_motion": "O 62%, Mn 25%"}, {"frequency_cm-1": 406, "symmetry": "B2", "area_percent_of_strongest": null, "kinetic_energy_and_motion": "O 83%"}, {"frequency_cm-1": 427, "symmetry": "B1", "area_percent_of_strongest": null, "kinetic_energy_and_motion": "O 63%, Mn 35%; stretches Mn–O"}, {"frequency_cm-1": 438, "symmetry": "B2", "area_percent_of_strongest": null, "kinetic_energy_and_motion": "O 98%"}, {"frequency_cm-1": 447, "symmetry": "A2", "area_percent_of_strongest": null, "kinetic_energy_and_motion": "Mn 73%, O 24%"}, {"frequency_cm-1": 448, "symmetry": "A1", "area_percent_of_strongest": null, "kinetic_energy_and_motion": "O 79%, Mn 19%"}, {"frequency_cm-1": 457, "symmetry": "B1", "area_percent_of_strongest": null, "kinetic_energy_and_motion": "Mn 52%, O 44%"}, {"frequency_cm-1": 463, "symmetry": "A1", "area_percent_of_strongest": null, "kinetic_energy_and_motion": "O 53%, Mn 42%"}, {"frequency_cm-1": 465, "symmetry": "B2", "area_percent_of_strongest": null, "kinetic_energy_and_motion": "Mn 64%, O 27%"}, {"frequency_cm-1": 480, "symmetry": "A2", "area_percent_of_strongest": null, "kinetic_energy_and_motion": "O 95%"}, {"frequency_cm-1": 493, "symmetry": "B2", "area_percent_of_strongest": null, "kinetic_energy_and_motion": "O 97%"}, {"frequency_cm-1": 494, "symmetry": "A1", "area_percent_of_strongest": null, "kinetic_energy_and_motion": "O 77%, Mn 21%"}, {"frequency_cm-1": 504, "symmetry": "A2", "area_percent_of_strongest": null, "kinetic_energy_and_motion": "O 91%; stretches Mn–O"}, {"frequency_cm-1": 517, "symmetry": "B1", "area_percent_of_strongest": null, "kinetic_energy_and_motion": "O 98%; stretches Mn–O"}, {"frequency_cm-1": 539, "symmetry": "B2", "area_percent_of_strongest": null, "kinetic_energy_and_motion": "O 87%; stretches Mn–O"}, {"frequency_cm-1": 548, "symmetry": "B1", "area_percent_of_strongest": null, "kinetic_energy_and_motion": "O 96%; stretches Mn–O"}, {"frequency_cm-1": 559, "symmetry": "A1", "area_percent_of_strongest": null, "kinetic_energy_and_motion": "O 96%; stretches Mn–O"}, {"frequency_cm-1": 559, "symmetry": "A2", "area_percent_of_strongest": null, "kinetic_energy_and_motion": "O 99%; stretches Mn–O"}, {"frequency_cm-1": 563, "symmetry": "A2", "area_percent_of_strongest": null, "kinetic_energy_and_motion": "O 98%; stretches Mn–O"}, {"frequency_cm-1": 575, "symmetry": "B2", "area_percent_of_strongest": null, "kinetic_energy_and_motion": "O 97%; stretches Mn–O"}, {"frequency_cm-1": 632, "symmetry": "B1", "area_percent_of_strongest": null, "kinetic_energy_and_motion": "O 100%; stretches Mn–O"}, {"frequency_cm-1": 633, "symmetry": "A1", "area_percent_of_strongest": null, "kinetic_energy_and_motion": "O 85%; stretches Mn–O"}, {"frequency_cm-1": 634, "symmetry": "A1", "area_percent_of_strongest": null, "kinetic_energy_and_motion": "O 96%; stretches Mn–O"}, {"frequency_cm-1": 696, "symmetry": "B1", "area_percent_of_strongest": null, "kinetic_energy_and_motion": "O 94%; stretches Mn–O"}, {"frequency_cm-1": 781, "symmetry": "B2", "area_percent_of_strongest": null, "kinetic_energy_and_motion": "O 100%; stretches Mn–O"}, {"frequency_cm-1": 789, "symmetry": "A2", "area_percent_of_strongest": null, "kinetic_energy_and_motion": "O 100%; stretches Mn–O"}], "optical_modes_by_where_symmetry_allows_them": {"Raman": "17A2", "Raman and infrared": "18A1 + 16B1 + 18B2"}, "mean_electronic_permittivity_in_PBEsol": null}, "structure": {"cell": {"a": 19.328, "b": 5.244, "c": 5.243}, "sites": [["Ca", "4a", 0, 0.253, 0], ["Ca", "8b", 0.1866, 0.2562, 0.9436], ["Mn", "8b", 0.098, 0.2492, 0.4688], ["O", "4a", 0, 0.1929, 0.46], ["O", "8b", 0.0866, 0.4618, 0.7574], ["O", "8b", 0.108, 0.0373, 0.1822], ["O", "8b", 0.1955, 0.2913, 0.4743]], "relaxed_in": "r²SCAN+U (U = 1.7 eV on Mn)", "starting_structure": "a measured one from the Crystallography Open Database"}, "ground_state": {"method": "r²SCAN+U", "program": "dft", "energy_above_hull_meV_per_atom": 5, "magnetic_order": "antiferromagnetic"}, "notes_on_the_results": {"notes": ["The program's own bound on the numerical error of the Raman tensors, in PBEsol, stayed over a quarter of their largest entry on the meshes that were tried. So the lines' areas, the permittivity and any longitudinal frequency are unsettled, and nothing that rests on them counts as a value.", "By the unsettled areas, the line of largest area, at 633 cm⁻¹ and of symmetry A1, has an efficiency of 586 × 10⁻⁹ per cm and steradian, and 21% of the area of all the transverse lines. Together, they have 2800 × 10⁻⁹ per cm and steradian.", "The line at 634 cm⁻¹ is 73% as strong as the strongest, so the calculation's error could make them change places.", "A spectrum might not resolve the strongest and the lines at 631.6 and 634.2 cm⁻¹. As one line, they would have an efficiency of 1020 × 10⁻⁹ per cm and steradian, but only vibrations that symmetry makes equal count as one line here.", "In the vibration at 633 cm⁻¹, with the largest move of an atom taken as 0.1 Å, the first-order changes of length include −0.04 to +0.13 Å for Mn–O (1.88 to 1.92 Å long, and changing most at 1.90) and −0.09 to +0.01 Å for Ca–O (2.28 to 2.62 Å long, and changing most at 2.30).", "For the three strongest lines by the unsettled areas, the sites with at least 15% of the kinetic energy are: O4 (60%) and O3 (15%) in the A1 line at 633 cm⁻¹; O3 (45%), O2 (36%) and O4 (15%) in the A1 line at 634 cm⁻¹; O2 (36%), O3 (26%) and Mn (21%) in the A1 line at 494 cm⁻¹. An element's sites are numbered in the structure's order.", "The Raman tensors hadn't settled with the k-points and the real-space grids. The DFT code bounds their error by 46% of the largest entry, and a strength goes as their square.", "With a least direct gap of only 0.75 eV in PBEsol, the Raman strengths are rough, and in our test a gap of 1.2 eV gave ZnO the wrong strongest line. They grow fast as a gap narrows, so any error in the gap shows in them, and a laser of 2.33 eV that is near the real gap, or above it, gives other strengths, by resonance.", "A separate calculation of its harmonic spectrum, by frozen waves, found no imaginary mode at its own wavevectors."]}, "run_times": {"this_property": ["r²SCAN+U finite-difference Γ-point phonons with their ground state (24 atoms, 75 k-points, spin-polarised): 38 min on 16 vCPUs (AMD EPYC).", "PBEsol single point, 2 runs (24 atoms, 36 k-points, spin-polarised): 45 to 51 s each on 4 vCPUs (Intel Xeon).", "PBEsol single point, 2 runs (24 atoms, spin-polarised): 13 s (75 k-points) and 36 s (144 k-points) on 16 vCPUs.", "PBEsol DFPT Raman tensors and χ⁽²⁾ with their ground state (24 atoms, 36 k-points, 192-point k-mesh for the field's response in a reduced basis, spin-polarised): 75 min on 32 vCPUs (Intel Xeon).", "PBEsol DFPT Raman tensors and χ⁽²⁾ with their ground state, stopped by an error (24 atoms, 6×6×6 k-mesh, spin-polarised): 21 min on 16 vCPUs (AMD EPYC).", "PBEsol DFPT permittivity and Born charges with their ground state (24 atoms, 75 k-points, further k-points of its own for the field's response, spin-polarised): 2.0 min on 16 vCPUs (AMD EPYC).", "PBEsol single point with band energies, 2 runs (24 atoms, 144 k-points, spin-polarised): 24 s (bands at 31 k-points) and 91 s (bands at 149 k-points) on 16 vCPUs.", "Together these used 57 vCPU-hours."]}}